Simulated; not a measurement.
{"formula": "Pr2Ta3O8Se2", "space_group": "Pnnm", "property": "effective masses", "method": {"name": "r²SCAN without spin–orbit coupling or phonons, as the bare bands' conductivity masses, averaged over each edge's carriers at 300 K", "program": "Our DFT code and BoltzTraP2 26.3.1"}, "notes": ["A carrier's mass is the harmonic mean over directions.", "The distance to the next band is the least at one k-point, among the states within 0.1 eV of the edge.", "A density-of-states mass gives the effective density of states at 300 K, and can lie under the conductivity mass where a band isn't parabolic.", "Spin–orbit coupling on its heavy atoms can change the masses markedly.", "Real 4f levels, which are left out, can lie within the gap, and then take the place of a band edge.", "Values are capped at 50 mₑ. A heavier mass is only rough, and the interpolation's noise can make it far too light.", "Coordinates of k are in the reciprocal axes of the conventional cell.", "The remaining notes are on the crystal's structure and ground state.", "Pr is calculated as trivalent, with its 4f electrons held in the core, so their moment and levels are left out. Its PAW file is pslibrary's, regenerated with an added f projector that was set by agreement with VASP.", "Pr's filled 4f level can really lie above the anions' bands, and narrow the gap greatly.", "The gap in r²SCAN is typically 20 to 30% too narrow, by our tests.", "The ground state's values with spin–orbit coupling are our DFT code's without it, plus the changes that VASP finds in r²SCAN, since our DFT code can't add it with our PAW files that hold 4f electrons in the core."], "caution": "Some of these results are doubtful; see the notes after them.", "values": {"electron_mass_mₑ": 3.4, "electron_masses_by_direction_mₑ": {"along c": 2.1, "along a": 2.6, "along b": 29}, "electron_density_of_states_mass_mₑ": 8.4, "effective_density_of_conduction_states_at_300_K_per_cm3": 6.1e+20, "conduction_bottom_at": "Γ", "distance_to_the_next_conduction_band_eV": 0.0, "hole_mass_mₑ": 47, "hole_masses_by_direction_mₑ": {"along b": 41, "along a": 46, "along c": "over 50"}, "hole_density_of_states_mass_mₑ": 17, "effective_density_of_valence_states_at_300_K_per_cm3": 1.8e+21, "valence_top_at": "Γ", "distance_to_the_next_valence_band_eV": 0.0}, "structure": {"cell": {"a": 9.93, "b": 11.933, "c": 7.636}, "sites": [["Pr", "4g", 0.2087, 0.3426, 0], ["Pr", "4g", 0.2735, 0.8506, 0], ["Ta", "4e", 0, 0, 0.2861], ["Ta", "8h", 0.136, 0.5833, 0.2497], ["O", "4g", 0.1345, 0.5517, 0], ["O", "4g", 0.3502, 0.0496, 0], ["O", "8h", 0.0559, 0.3977, 0.2546], ["O", "8h", 0.1971, 0.9761, 0.265], ["O", "8h", 0.2124, 0.7233, 0.248], ["Se", "4g", 0.0232, 0.1386, 0], ["Se", "4g", 0.481, 0.6636, 0]], "relaxed_in": "r²SCAN", "starting_structure": "a calculated one from the Materials Project"}, "ground_state": {"method": "r²SCAN", "program": "our DFT code", "energy_above_hull_meV_per_atom": 0, "magnetic_order_without_4f_moments": "none"}, "notes_on_the_results": {"notes": ["Holes, whose edge lies at Γ: 41.1 mₑ along b, 45.6 along a and 59 along c, with a harmonic mean of 47.4. Their density-of-states mass, with all bands and valleys, is 17.0 mₑ. At the edge's own wavevector, the next band lies 0.08 eV lower. Among the states within 0.1 eV of the edge, that vertical distance falls to zero.", "HSE06 puts the conduction bottom at zone-boundary point k = (0.5, 0, 0.5), so the electrons' masses may differ from these."], "on_the_method": {"known_error": "We have no test on bands as narrow as its electrons' and holes', whose masses depend strongly on the functional, and whose real carriers often hop as small polarons."}}, "run_times": {"this_property": ["Our DFT code, r²SCAN single point with band energies, 5 runs (60 atoms, 12 k-points): from 26 s (bands at 20 k-points) to 5.5 min (bands at 320 k-points) on 16 vCPUs (AMD EPYC), summing to 16 min.", "BoltzTraP2, band interpolation and Boltzmann transport (60 atoms, 10 bands, 362 irreducible k-points): 3 s on 4 vCPUs (AMD EPYC).", "Together these used 4.2 vCPU-hours."]}}